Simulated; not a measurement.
{"step": "Mo(NH3)(PF3)* → Mo(NH2)(PF3)* + H*", "face": "β-Mo₂N(001)", "about": "Part of a network of reactions for the thermal atomic layer deposition of Mo2N on itself. The slab was cut from the crystal at rev-vdW-DF2's lattice (a = 4.244, c = 7.987 Å), and is 10.3 Å thick, with its lowest 67% of atoms held and Mo and N outermost. In rev-vdW-DF2 it had the lowest surface energy of 12 endings with the film's own formula, of 8 low-index faces that aren't polar, each in its smallest cell. In rev-vdW-DF2's tests of this slab with Cl, CO and an adatom, a finer k-mesh than the energies' moved an energy of adsorption by up to 0.03 eV (1.3%), a wider cell (where the site was the same) by 0.01 eV (0.4%), and more held layers by 0.01 eV (0.6%), where the percentages are of those energies' mean size. In rev-vdW-DF2 3.5% of the bulk crystal's phonon modes are imaginary, down to 125i cm⁻¹, so it may distort, though this slab didn't. By that functional's static energies this ending would take up more N wherever the film is stable, so a lone fragment here binds to a face that would probably be partly covered. Vibrations are taken on a rigid slab, so by the reduced mass the stretch of a bond to one of its N, other than H's, can be a quarter or more too low. The film is taken to be this form of the crystal, though it may grow in another, or be amorphous.", "method": "Plane-wave PAW DFT in our DFT code. rev-vdW-DF2 made the structures and vibrations, from starts that learned potentials proposed, and r²SCAN+rVV10, optB88-vdW and RPBE are single points on those structures. optB88-vdW is close kin to rev-vdW-DF2, so their agreement shows little, and RPBE has no dispersion, so it binds large fragments too weakly. A star marks what is adsorbed. Each fragment is alone in its cell on a clean face, where a film that grows is crowded and rough. Energies are electronic, with no zero-point energy unless they say so. The slab is Mo72N36, with its lowest 72 atoms held, in a cell of 1.08 nm² by 27.5 Å, with a dipole correction. Its k-mesh is 2×2 shifted for structures and 3×3 shifted for energies, which are extrapolated from a Gaussian smearing of 0.2 eV. Each energy had a search for lower electronic states. rev-vdW-DF2's also tested for a magnet, and the other methods have spin only where it found one. Wavenumbers are with the slab held still, so by the reduced mass the stretch of a bond to one of its atoms is too low, by up to about half where that atom is much the lighter. Reactants and products are each at their lowest found, and apart, from runs that aren't among those timed here. Atoms count as bonded within 1.22 times the sum of their covalent radii plus 0.1 Å, and hollows of different stacking aren't told apart.", "search": "The learned potential PET-MAD began 18 scans and 40 guesses with the bonds half made, and refined the lowest, which it also tried at 24 other places. Another learned potential climbed from 32 copies of the lowest tops. DFT tried 3 of the lowest paths, and a lower one may exist. Moves between sites and conformers are taken to be faster than the step. One calculator jumped between all these structures, which is the likely cause of any warning on its trajectory's energy.", "known_errors": ["Against 15 barriers of small molecules on Ru, Rh, Ir and NiAl, derived from measurements (three are those of functionals that match molecular beams, one of them RPBE), the mean absolute error was 0.41 eV (46% of the mean size) in rev-vdW-DF2, 0.50 (55%) in r²SCAN+rVV10, 0.35 (39%) in optB88-vdW and 0.16 (18%) in RPBE. On average rev-vdW-DF2 put the 7 from the gas 0.56 eV (77%) too low, the 5 splittings on the surface 0.29 eV (31%) too low and the 3 recombinations 0.28 eV (22%) too high. In rev-vdW-DF2, 29 differences between them of over 0.2 eV (0.87 on average) were 58% off, and 86% had the right sign. So rev-vdW-DF2 missed our pass mark (0.2 eV and 25%, with differences under 50% off and 85% right in sign). RPBE met it. Trends between faces are barely tested. No measured case had a halogen, a precursor or a large ligand, or was on Mo or a silicide.", "In all 26 whole reactions that were checked against tabulated enthalpies (of metal halides, carbonyls and RuO₄), all four methods put the way from the gaseous precursor to the film too far uphill, by a mean 1.6 to 1.9 eV a molecule (47% to 57% of the mean size). Their spread doesn't show this error, and how it's shared among the steps is unknown.", "A random 162 steps were searched again on PET-MAD alone, about three times as hard and from another seed. In rev-vdW-DF2 its top was over 0.1 eV lower (about 14% of a typical barrier) in 24, and that much higher in 11. Only 10 of the lower ones were converged saddles that lead to the products, and those were at most 0.5 eV lower.", "As a test of the program alone, VASP made r²SCAN+rVV10 single points on the same structures for 1099 steps of smaller fragments without spin. Its barriers differed from our DFT code's by a mean 0.004 eV (0.6% of their mean size), and by at most 0.03."], "outcome": "The top is a saddle that was converged on DFT's forces, with a negative curvature along its mode. DFT relaxations from its two sides gave the structures before and after it. Those could stop at 0.05 eV/Å, so either may be a shelf and no true minimum.", "top_above_the_reactants_eV": {"rev-vdW-DF2": 0.71, "r²SCAN+rVV10": 0.83, "optB88-vdW": 0.75, "RPBE": 0.82, "range": "0.12 eV, 15% of their mean size (0.12 eV without RPBE)"}, "reaction_energy_eV": {"rev-vdW-DF2": -1.15, "r²SCAN+rVV10": -1.18, "optB88-vdW": -1.08, "RPBE": -0.83, "range": "0.35 eV, 33% of their mean size (0.10 eV without RPBE)", "signs": "agree"}, "rates": {"about": "By transition-state theory, at kT/h over the highest in free energy of the top and the two sides, with no tunnelling, diffusion or count of equivalent paths. Where two fragments meet, a constant is per site, and is to be multiplied by both coverages. The adsorbate's atoms vibrate harmonically on a rigid slab, with imaginary modes and those under 50 cm⁻¹ raised to that, which understates the entropy of what is loosely bound.", "°C": [200, 300, 400], "forward": {"rev-vdW-DF2_zero_point_change_to_the_top_eV": -0.18, "rev-vdW-DF2_prefactor_over_the_top_at_300_°C_per_s": "1.5e+12", "log10_rate_constant_per_s": {"rev-vdW-DF2": [6.5, 7.5, 8.2], "r²SCAN+rVV10": [5.2, 6.4, 7.3], "optB88-vdW": [6.1, 7.2, 7.9], "RPBE": [5.4, 6.6, 7.4], "range": [1.3, 1.1, 0.9], "range_without_RPBE": [1.3, 1.1, 0.9]}}, "backward": {"rev-vdW-DF2_zero_point_change_to_the_top_eV": 0.04, "rev-vdW-DF2_prefactor_over_the_top_at_300_°C_per_s": "1.8e+13", "log10_rate_constant_per_s": {"rev-vdW-DF2": [-7.0, -3.5, -1.0], "r²SCAN+rVV10": [-8.6, -4.8, -2.1], "optB88-vdW": [-6.7, -3.2, -0.7], "RPBE": [-4.7, -1.5, 0.7], "range": [3.9, 3.3, 2.8], "range_without_RPBE": [1.9, 1.6, 1.4]}}}, "in_rev-vdW-DF2": {"apart": {"Mo(NH3)(PF3)*": "Mo to 5 Mo and 1 N; P to 1 Mo", "Mo(NH2)(PF3)*": "Mo to 4 Mo; P to 1 Mo; N to 1 Mo", "H*": "H to 4 Mo"}, "along_the_path": {"before": {"eV_against_the_top_on_the_structures_mesh": -0.67, "parting_N6–H7_Å": 1.03, "bonded": "Mo to 5 Mo; P to 1 Mo"}, "top": {"eV_against_the_top_on_the_structures_mesh": 0.0, "parting_N6–H7_Å": 1.39, "bonded": "Mo to 5 Mo; N to 1 Mo; H to 1 Mo"}, "after": {"eV_against_the_top_on_the_structures_mesh": -1.38, "parting_N6–H7_Å": 2.96, "bonded": "Mo to 5 Mo; N to 1 Mo; H to 3 Mo"}}, "at_the_top": {"bonds_to_the_slab_Å": {"Mo1–Mo(s)": [2.44, 2.59, 2.65, 2.68, 3.24], "N6–Mo(s)": [2.3], "H7–Mo(s)": [1.86]}, "own_bonds_Å": {"Mo1–P3": 2.34, "F2–P3": 1.6, "P3–F4": 1.61, "P3–F5": 1.6, "Mo1–N6": 2.25, "N6–H8": 1.03, "N6–H9": 1.03}, "bader_charge_e": -0.32, "bader_charges_e": {"Mo1": 0.35, "F2": -0.81, "P3": 2.04, "F4": -0.8, "F5": -0.82, "N6": -1.09, "H7": 0.03, "H8": 0.39, "H9": 0.38}, "work_function_eV": {"clean": 4.15, "with_it": 4.48}, "d_band_centre_of_the_bonded_atoms_when_clean_eV": -0.33, "largest_move_of_a_slab_atom_Å": 0.21, "wavenumbers_cm-1": "1190i 21 37 38 95 102 114 145 182 193 249 283 326 344 359 442 476 512 734 755 774 877 1056 1477 1574 3338 3422", "structure_Å": "Mo1 0.00 0.00 1.20; F2 2.46 -1.03 3.35; P3 0.92 -1.22 2.97; F4 0.38 -1.12 4.49; F5 0.91 -2.82 2.95; N6 -1.39 1.53 2.08; H7 -2.19 2.41 1.37; H8 -0.92 2.24 2.67; H9 -2.14 1.11 2.63; Mo(s) 0.14 0.05 -2.03; Mo(s) -1.34 -1.46 -0.23; Mo(s) 1.62 1.52 -0.25; Mo(s) -1.50 1.70 -0.21; Mo(s) 1.63 -1.42 -0.23"}}, "run_times": ["a search for a fragment's poses with the learned potential PET-MAD (117 atoms): 1,283 s on 16 vCPUs (Intel Xeon).", "a search for a step's saddles with the learned potential PET-MAD (117 atoms): 1,856 s on 16 vCPUs (AMD EPYC).", "rev-vdW-DF2 search for a saddle and its ends in our DFT code, with the learned potential PET-MAD choosing the steps, 2 runs (117 atoms): 1,147 to 4,669 s each on 16 vCPUs (AMD EPYC, Intel Xeon).", "rev-vdW-DF2 relaxation of a slab in our DFT code (108 atoms): 56 s on 16 vCPUs (AMD EPYC).", "rev-vdW-DF2 single point on a slab in our DFT code, with a search for lower electronic states, 3 runs (108 to 117 atoms): 31 to 1,673 s each on 16 vCPUs (AMD EPYC, Intel Xeon).", "r²SCAN+rVV10 single point on a slab in our DFT code, with a search for lower electronic states, 2 runs (108 to 117 atoms): 227 to 459 s each on 16 vCPUs (AMD EPYC, Intel Xeon).", "optB88-vdW single point on a slab in our DFT code, with a search for lower electronic states, 2 runs (108 to 117 atoms): 69 to 95 s each on 16 vCPUs (AMD EPYC, Intel Xeon).", "RPBE single point on a slab in our DFT code, with a search for lower electronic states, 2 runs (108 to 117 atoms): 99 to 122 s each on 16 vCPUs (AMD EPYC, Intel Xeon).", "searches for saddles and their ends with a learned potential, and not DFT (117 atoms): 30 s on one shared H100.", "rev-vdW-DF2 force constants of an adsorbate by finite differences in our DFT code, 2 runs (117 atoms): 727 to 985 s each on 16 vCPUs (AMD EPYC, Intel Xeon)."]}